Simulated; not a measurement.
{"formula": "LiThPdGe2", "space_group": "I-4m2", "property": "electric field gradients and quadrupole couplings", "method": {"name": "r²SCAN", "program": "our DFT code", "known_error": "In our tests on 74 crystals, 83 quadrupole couplings of various elements lay typically 10% from the measured ones, and within 25% four times in five, though small ones can be far off."}, "notes": ["The gradients are for atoms at rest. Vzz is the tensor's principal value of largest size. A coupling is the size of eQVzz/h, for the isotope's tabulated quadrupole moment Q (Stone, IAEA, INDC(NDS)-0833, 2021).", "Spin–orbit coupling is left out, which can move the gradients at and beside Th. In our tests it moved some heavy elements' by next to nothing, and Bi's in Bi₂Se₃ by over half.", "The gradient at Pd is what is left of large parts that cancel. In our repeats of gradients over 0.3 × 10²¹ V/m² that passed our other checks, our DFT code's and VASP's sizes differed by over a quarter at 3 of 36 sites of Pd and 12 of 55 of Pt.", "We haven't compared a gradient at Th with measurement, so the known error doesn't cover it."], "caution": "Some of these results are doubtful; see the notes after them.", "values": {"sites": {"Li": {"Vzz_1e21_V_per_m2": -0.04, "asymmetry": 0.0, "Vzz_axis": "along c", "isotope": "7Li", "quadrupole_coupling_size_MHz": 0.04, "highest_NQR_line_MHz": 0.02}, "Th": {"Vzz_1e21_V_per_m2": 10.7, "asymmetry": 0.0, "isotope": "229Th", "quadrupole_coupling_size_MHz": 804, "highest_NQR_line_MHz": 241}, "Pd": {"Vzz_1e21_V_per_m2": -2.23, "asymmetry": 0.0, "isotope": "105Pd", "quadrupole_coupling_size_MHz": 35.5, "highest_NQR_line_MHz": 10.7}, "Ge": {"Vzz_1e21_V_per_m2": 7.51, "asymmetry": 0.34, "isotope": "73Ge", "quadrupole_coupling_size_MHz": 35.6, "highest_NQR_line_MHz": 5.87}}}, "structure": {"cell": {"a": 4.175, "c": 10.686}, "sites": [["Li", "2a", 0, 0, 0], ["Th", "2c", 0, 0.5, 0.25], ["Pd", "2b", 0, 0, 0.5], ["Ge", "4f", 0, 0.5, 0.6336]], "relaxed_in": "r²SCAN", "starting_structure": "a calculated one from the Alexandria database"}, "ground_state": {"method": "r²SCAN", "program": "our DFT code", "energy_above_hull_meV_per_atom": 0, "magnetic_order": "none"}, "notes_on_the_results": {"notes": ["At Th, Pd and Ge, a coarser mesh of k-points may change the gradient by up to a quarter, or by 0.04 × 10²¹ V/m² where it is small."]}, "run_times": {"this_property": ["Our DFT code, r²SCAN single point with electric field gradients, 2 runs (5 atoms): 35 s (1,944 k-points) and 66 s (4,608 k-points) on 4 vCPUs (Intel Xeon)."]}}